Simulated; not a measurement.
{"material": "Cmcm CaAg(001) on I4/mmm In(101)", "family": "joints between two conductors", "design": {"substrate": "In", "film": "CaAg", "fit": 1}, "method": "One abrupt interface between two stoichiometric slabs in vacuum, at 0 K, with the film strained to the substrate. Indices are on the axes of each space group's standard setting. Each crystal was relaxed beforehand in r²SCAN+rVV10 in VASP. The learned potential PET-MAD ranked its faces and endings, and with D3 chose the arrangement, and but for magnetic metals and some other magnets set the film's thinning and inner displacements and each slab's far face, which DFT holds as they are. r²SCAN+rVV10 in our DFT code (PAW, 480 eV, dipole correction) relaxed up to 6 Å on each side of the interface, and the same atoms of each slab alone, for up to three pairs of endings. The values are those of the pair with the highest work of separation less the cost of its two cuts, which is the potential's less what the bare slabs gain in DFT.", "check_against_measurements": {"summary": "The works were compared with published values for 30 pairs. The 6 pairs of solid elements, whose values rest on estimated surface energies, were 0.27 J/m² off (root mean square), but the 24 of a metal on a carbide, nitride or boride, mostly measured as liquid drops and then raised by 28% (the median by which the solid metals' calculated surface energies exceed their liquids' measured surface tensions), were 1.3 J/m² too high on average, and their differences hardly beat predicting none (1.15 against 1.26 J/m²). The work functions of 41 faces, nearly all of elements, were 0.31 eV off, and 0.11 eV too low on average. Works between other compounds, and the distance, are unchecked. About a fifth of the library was added after this comparison: most of its magnets, ordered alloys and semimetals, every crystal of over 24 atoms, and those with Pr, Nd or a noble gas.", "properties": {"work of separation": {"bar": "missed, with an error in a change of 1.18 J/m², against a bar of 0.45 and 1.44 for predicting no change", "least_change_taken_as_resolved": "1.45 J/m²"}, "contact potential": {"bar": "missed, with an error in a change of 0.41 eV, against a bar of 0.30 and 0.82 for predicting no change", "least_change_taken_as_resolved": "0.45 eV"}}}, "warnings": ["Nothing tests how far the two crystals would react in time, or whether this interface could be grown. Other faces, endings or oxygen contents can give very different values."], "caution": "Some of these results are doubtful; see the notes after them.", "substrate": {"formula": "In", "space_group": "I4/mmm", "face": "(101)", "cells_in_the_ending": 1, "outer_planes_before_relaxing": "In, In at 2.7 Å", "bare_work_function_eV": 3.96}, "film": {"formula": "CaAg", "space_group": "Cmcm", "face": "(001)", "cells_in_the_ending": 1, "outer_planes_before_relaxing": "CaAg, CaAg at 2.3 Å", "on_the_relaxed_bare_face": "each element's outermost atom lies at a depth of 0.0 Å for Ca and 0.0 Å for Ag", "note": "The lattice lengths are the unstrained crystal's, and the bare levels the strained film's.", "bare_work_function_eV": 3.17}, "fit": "5 cells of CaAg(001) on 12 of In(101), with [5-10] along [1-3-1], in 114.4 Å² and 110 atoms; the film is strained by +1.8% and +0.1% in the plane and −1.1% along its normal", "values": {"work_of_separation_J_per_m2": 1.58, "shortest_distance_across_A": 2.79, "contact_potential_eV": -0.79}, "standard_errors": {}, "definitions": {"work_of_separation_J_per_m2": "The energy to part the interface into two relaxed slabs, with the film still strained.", "shortest_distance_across_A": "The shortest distance between an atom of the substrate and one of the film.", "contact_potential_eV": "The film's work function less the substrate's, on the bare faces that join."}, "search": ["the learned potential PET-MAD, with D3's dispersion, relaxed 32 placings, and has a work of separation of 1.54 J/m² for this one", "CaAg ends, before relaxing and in one cell of its face, in CaAg, CaAg at 2.3 Å"], "other_endings": [], "bonding": "shortest distance across 2.79 Å (Ag–In, the film's atom first); contacts within 1.17 times their covalent radii and 0.7 Å of both atoms' shortest: Ag–In 13.1 per nm² at 2.79–2.96 Å, Ca–In 18.4 per nm² at 3.23–3.52 Å", "structure": {"cell_A": [[9.921, 5.764, 0.0], [-9.921, 5.764, 0.0], [0.0, 0.0, 35.84]], "symbols": "In In In In In In In In In In In In In In In In In In In In In In In In In In In In In In In In In In In In In In In In In In In In In In In In In In In In In In In In In In In In Ca Ag Ca Ag Ca Ag Ca Ag Ca Ag Ca Ag Ca Ag Ca Ag Ca Ag Ca Ag Ca Ag Ca Ag Ca Ag Ca Ag Ca Ag Ca Ag Ca Ag Ca Ag Ca Ag Ca Ag Ca Ag Ca Ag Ca Ag Ca Ag Ca Ag", "substrate_atoms": 60, "positions_from_the_learned_potential_A": [[-4.96, 6.81, 6.77], [-3.31, 5.83, 9.47], [-3.31, 7.73, 12.11], [-4.42, 6.5, 14.64], [-6.68, 6.07, 16.62], [-3.31, 3.93, 6.77], [-1.65, 2.95, 9.47], [-1.65, 4.85, 12.11], [-3.18, 3.69, 15.0], [-5.48, 3.21, 17.3], [-1.65, 6.81, 6.77], [0.0, 5.83, 9.47], [-0.0, 7.73, 12.11], [-1.28, 6.89, 15.15], [-3.75, 7.26, 17.45], [-0.0, 9.7, 6.77], [1.65, 8.71, 9.47], [-8.27, 4.85, 12.11], [-0.5, 9.93, 14.74], [-2.23, 10.04, 17.49], [-0.0, 3.93, 6.77], [1.65, 2.95, 9.47], [1.65, 4.85, 12.11], [-0.08, 4.05, 14.75], [-2.6, 4.04, 18.14], [1.65, 6.81, 6.77], [3.31, 5.83, 9.47], [3.31, 7.73, 12.11], [2.03, 6.45, 14.63], [-0.71, 7.13, 18.22], [-6.61, 3.93, 6.77], [-4.96, 2.95, 9.47], [-4.96, 4.85, 12.11], [-6.56, 3.83, 14.51], [1.36, 8.64, 16.65], [1.65, 1.05, 6.77], [-6.61, 5.83, 9.47], [3.31, 1.97, 12.11], [1.08, 1.03, 14.73], [-8.9, 5.23, 18.46], [3.31, 3.93, 6.77], [4.96, 2.95, 9.47], [4.96, 4.85, 12.11], [3.21, 3.38, 15.1], [0.18, 2.71, 17.47], [4.96, 6.81, 6.77], [6.61, 5.83, 9.47], [-3.31, 1.97, 12.11], [5.09, 6.66, 15.05], [1.86, 5.46, 17.43], [6.61, 3.93, 6.77], [-1.65, 8.71, 9.47], [8.27, 4.85, 12.11], [6.28, 3.8, 14.81], [3.43, 2.87, 18.2], [-1.65, 1.05, 6.77], [0.0, 0.06, 9.47], [-0.0, 1.97, 12.11], [8.08, 6.83, 15.97], [5.17, 6.07, 18.18], [-3.77, 9.13, 29.07], [3.37, 4.99, 29.06], [2.99, 2.9, 26.85], [-4.14, 7.05, 26.86], [-3.82, 9.18, 24.57], [3.28, 5.02, 24.56], [2.97, 2.9, 22.32], [-4.15, 6.97, 22.28], [-3.86, 9.16, 20.17], [3.26, 5.0, 20.0], [0.2, 4.52, 29.07], [-2.58, 6.15, 29.06], [-2.97, 4.06, 26.85], [-0.18, 2.44, 26.86], [0.15, 4.57, 24.57], [-2.67, 6.17, 24.56], [-2.98, 4.02, 22.25], [-0.19, 2.35, 22.26], [0.12, 4.58, 20.15], [-2.66, 6.2, 19.99], [-5.75, 5.67, 29.07], [1.38, 1.54, 29.06], [-8.92, 5.21, 26.85], [-6.13, 3.59, 26.86], [-5.8, 5.72, 24.57], [1.3, 1.56, 24.56], [-8.9, 5.2, 22.15], [-6.09, 3.58, 22.2], [-5.73, 5.67, 19.84], [1.42, 1.78, 19.95], [-1.78, 1.06, 29.07], [-4.57, 2.69, 29.06], [4.97, 6.36, 26.85], [7.76, 4.75, 26.86], [-1.83, 1.11, 24.57], [-4.65, 2.71, 24.56], [4.99, 6.4, 22.24], [7.84, 4.8, 22.26], [-1.74, 1.03, 19.78], [-4.53, 2.69, 19.9], [2.19, 7.98, 29.07], [-0.6, 9.6, 29.06], [-0.98, 7.51, 26.85], [1.81, 5.9, 26.86], [2.13, 8.03, 24.57], [-0.68, 9.63, 24.56], [-0.99, 7.53, 22.3], [1.87, 5.94, 22.28], [2.22, 7.96, 19.85], [-0.78, 9.46, 19.93]], "relaxed_positions_A": [[-4.96, 6.81, 6.77], [-3.31, 5.83, 9.47], [-3.31, 7.73, 12.11], [-4.4, 6.48, 14.67], [-6.66, 6.05, 16.66], [-3.31, 3.93, 6.77], [-1.65, 2.95, 9.47], [-1.65, 4.85, 12.11], [-3.17, 3.66, 15.0], [-5.5, 3.2, 17.41], [-1.65, 6.81, 6.77], [0.0, 5.83, 9.47], [0.0, 7.73, 12.11], [-1.26, 6.93, 15.15], [-3.73, 7.21, 17.56], [0.0, 9.7, 6.77], [1.65, 8.71, 9.47], [-8.27, 4.85, 12.11], [-0.49, 9.99, 14.8], [-2.27, 10.02, 17.57], [0.0, 3.93, 6.77], [1.65, 2.95, 9.47], [1.65, 4.85, 12.11], [-0.09, 4.04, 14.78], [-2.63, 4.06, 18.23], [1.65, 6.81, 6.77], [3.31, 5.83, 9.47], [3.31, 7.73, 12.11], [2.08, 6.4, 14.68], [-0.72, 7.12, 18.3], [-6.61, 3.93, 6.77], [-4.96, 2.95, 9.47], [-4.96, 4.85, 12.11], [-6.54, 3.8, 14.56], [1.36, 8.58, 16.67], [1.65, 1.05, 6.77], [-6.61, 5.83, 9.47], [3.31, 1.97, 12.11], [1.12, 1.06, 14.75], [-8.92, 5.19, 18.49], [3.31, 3.93, 6.77], [4.96, 2.95, 9.47], [4.96, 4.85, 12.11], [3.21, 3.39, 15.17], [0.16, 2.76, 17.56], [4.96, 6.81, 6.77], [6.61, 5.83, 9.47], [-3.31, 1.97, 12.11], [5.11, 6.68, 15.08], [1.87, 5.42, 17.55], [6.61, 3.93, 6.77], [-1.65, 8.71, 9.47], [8.27, 4.85, 12.11], [6.31, 3.79, 14.82], [3.45, 2.85, 18.3], [-1.65, 1.05, 6.77], [0.0, 0.06, 9.47], [0.0, 1.97, 12.11], [8.1, 6.82, 16.03], [5.16, 6.05, 18.27], [-3.81, 9.15, 29.16], [3.33, 5.01, 29.15], [2.94, 2.92, 26.93], [-4.19, 7.07, 26.94], [-3.86, 9.2, 24.65], [3.24, 5.03, 24.65], [2.95, 2.89, 22.37], [-4.16, 6.95, 22.35], [-3.86, 9.15, 20.25], [3.28, 5.01, 20.1], [0.16, 4.54, 29.16], [-2.63, 6.16, 29.15], [-3.01, 4.07, 26.93], [-0.22, 2.46, 26.94], [0.11, 4.58, 24.65], [-2.71, 6.19, 24.65], [-3.0, 4.01, 22.32], [-0.19, 2.32, 22.31], [0.12, 4.57, 20.24], [-2.67, 6.2, 20.1], [-5.79, 5.69, 29.16], [1.34, 1.55, 29.15], [-8.96, 5.22, 26.93], [-6.17, 3.61, 26.94], [-5.84, 5.74, 24.65], [1.26, 1.58, 24.65], [-8.91, 5.19, 22.19], [-6.09, 3.56, 22.26], [-5.73, 5.65, 19.88], [1.4, 1.74, 20.0], [-1.82, 1.08, 29.16], [-4.61, 2.7, 29.15], [4.93, 6.38, 26.93], [7.72, 4.76, 26.94], [-1.88, 1.13, 24.65], [-4.69, 2.73, 24.65], [4.99, 6.39, 22.31], [7.85, 4.8, 22.31], [-1.76, 1.03, 19.79], [-4.55, 2.67, 20.0], [2.14, 7.99, 29.16], [-0.64, 9.62, 29.15], [-1.02, 7.53, 26.93], [1.77, 5.91, 26.94], [2.09, 8.04, 24.65], [-0.73, 9.64, 24.65], [-1.0, 7.52, 22.37], [1.87, 5.94, 22.35], [2.2, 7.94, 19.88], [-0.78, 9.45, 20.01]], "largest_force_eV_per_A": 0.018}, "notes_on_the_results": {"warnings": ["The joined cell has rearranged, moving an atom of In in In by 1.7 Å, and another search could end elsewhere.", "The calculated cell of In differs in shape from its measured one by over 5%, so the fit and the strains may not be the real crystal's.", "In the joined cell, through much of the slab of In, some distances between neighbours have changed by about 0.5 Å beyond any strain, so it may no longer have the structure that is named."]}, "run_times": ["structure search with the learned potential PET-MAD and D3 (110 atoms): 162 s on 16 vCPUs (AMD EPYC).", "r²SCAN+rVV10 relaxation of a slab in our DFT code, 2 runs (60 to 110 atoms): 107 to 337 s each on 16 vCPUs (Intel Xeon).", "r²SCAN+rVV10 single point of a slab in our DFT code, 2 runs (60 to 110 atoms): 120 to 544 s each on 16 vCPUs (Intel Xeon).", "r²SCAN+rVV10 relaxation of a slab in our DFT code (50 atoms): 182 s on 16 vCPUs (Intel Xeon).", "r²SCAN+rVV10 single point of a slab in our DFT code (50 atoms): 480 s on 16 vCPUs (Intel Xeon)."]}